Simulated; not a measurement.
{"molecule": "SiOI", "what": "The cross section and rate for the ionisation of iodooxosilicon by electrons, with its polarisability, in the gas", "formula": "IOSi", "about": "Each species is calculated as one molecule in vacuum, in its lowest form found. Molecules are chosen to fill series, and some have never been made.", "series": ["The ions of MOI, in the gas", "The ions of Si(O)X, in the gas", "The ions of SiOIₙ, in the gas"], "method": {"structure": "The lowest form found of the neutral, a doublet, from starts that the learned potential OrbMol-v2 proposed. It was relaxed in ωB97X-D3(BJ), in PySCF.", "cross_section": "The binary-encounter-Bethe (BEB) model of Kim and Rudd (Phys. Rev. A 50, 3954), a formula with no fitted constant, on the binding and kinetic energies of Hartree–Fock orbitals from PySCF 2.15.1. Those are in def2-TZVP. The level with the largest share (89%) of the orbital that ωB97X-D3(BJ)'s ion lacks is moved to ωB97M-V's vertical ionisation energy, as is any that lies above that, and the others keep Hartree–Fock's energies, which are often too deep. The rates depend strongly on those levels, so they're rougher than the peak. It's the total over all the ions that a collision gives, but leaves out excitation followed by autoionisation. Orbitals of like energies are listed together. Atoms beyond Ne have that basis uncontracted, and SBKJC core potentials, after Huo and Kim (Chem. Phys. Lett. 319, 576). Ionisation from those cores is left out.", "on_G₀W₀'s_levels": "The same sum, on ωB97X-D3(BJ)'s orbitals in that basis, with their binding energies from PySCF's G₀W₀ (density-fitted, by analytic continuation), and with no level moved. Each estimates a band of the photoelectron spectrum, without spin–orbit coupling, though beyond about 20 eV a real band often breaks up into satellites. Levels that DFT puts deeper than 40 eV only keep DFT's energies, and are marked so. A level's make-up is Löwdin's, in the free atoms' orbitals. Each spin has levels of its own, which only roughly stand for the ion's multiplets.", "dipole_and_polarisability": "ωB97M-V without its VV10 term, in PySCF, with all electrons in x2c-TZVPPall and diffuse functions. The polarisability is the electronic part alone, from the dipole in small static fields."}, "checks_against_measurements": ["On 13 measured peak cross sections of main-group molecules (etchants, CO2 and halides of Si, Ga, Ge and Sn), BEB on Hartree–Fock's levels is off by a mean of 1.54 Å² (20.6%), and it misses the limits that were set beforehand (20% in values, 50% in their differences, and 85% of those with the right sign). Its mean signed error is -9.8%, and its largest is 3.71 Å². Its differences between related molecules are 38% off, and 10 of the 11 that are clearly not zero have the right sign. On those 13, BEB on G₀W₀'s levels is off by 22.7%, and misses the limits too. On 7 more (alcohols, oxides of nitrogen and C2H2), which are too few to judge, the two are off by 12.5% and 20.6%, or 16.1% and 19.5% with a rough value for SiMe4.", "The rates, and the cross sections away from the peak, aren't checked.", "On 240 measured photoelectron bands up to 20 eV, of 50 small closed-shell molecules with no metal (matched in order), G₀W₀ is off by a mean of 0.24 eV (1.6%) and at most 1.0 eV, which passes the limit of 3% that was set beforehand. On 58 measured first bands of closed shells, many with heavy atoms, G₀W₀ is off by a mean of 0.15 eV (1.3%) and at most 0.5 eV, which passes the limit of 3% that was set beforehand. Radicals' aren't checked.", "On 16 measured polarisabilities (of hydrides, halides, three metallocenes and OsO4), ωB97M-V is off by a mean of 0.31 Å³ (3.6%), which passes the limit of 6% that was set beforehand, as do its trends. It had no case like this one, so this counts as unchecked."], "vertical_ionisation_energy_eV": {"ωB97M-V": 9.45, "PBE0-D3(BJ)": 9.56, "r²SCAN-D4": 9.52, "B2GP-PLYP-D3(BJ)": 9.34, "CCSD(T)": 9.28}, "Hartree–Fock_orbitals_[binding_eV,kinetic_eV,electrons]": [[10.5, 21.7, 1, "moved to the ionisation energy"], [11.1, 16.7, 2], [11.3, 16.9, 1], [11.3, 19.2, 1], [12.7, 43.4, 1], [13.1, 45.2, 2], [13.2, 32.8, 1], [13.9, 45.2, 1], [14.8, 39.8, 1], [16.4, 36.0, 1], [17.7, 30.5, 1], [25.1, 10.1, 1], [25.8, 10.2, 1], [34.0, 71.4, 1], [34.8, 73.1, 1], [558.7, 794.6, 2]], "BEB_cross_section_Å²": {"10 eV": 0.0507, "12 eV": 0.45, "15 eV": 1.78, "20 eV": 4.01, "30 eV": 6.75, "50 eV": 8.68, "70 eV": 8.92, "100 eV": 8.46, "200 eV": 6.49, "500 eV": 3.71, "1000 eV": 2.22}, "its_peak": {"eV": 66, "Å²": 8.93}, "BEB_rate_coefficient_for_Maxwellian_electrons_m³_per_s": {"kT = 2 eV": {"value": 2.7e-16, "with_the_methods'_highest_and_lowest_ionisation_energies": [2.7e-16, 2.9e-16]}, "kT = 3 eV": {"value": 2.2e-15, "with_the_methods'_highest_and_lowest_ionisation_energies": [2.2e-15, 2.3e-15]}, "kT = 5 eV": {"value": 1.4e-14, "with_the_methods'_highest_and_lowest_ionisation_energies": [1.4e-14, 1.4e-14]}, "kT = 10 eV": {"value": 6.9e-14, "with_the_methods'_highest_and_lowest_ionisation_energies": [6.9e-14, 7e-14]}}, "on_G₀W₀'s_levels": {"G₀W₀_levels_[binding_eV,kinetic_eV,electrons,make-up]": [[9.7, 26.1, 1, "34% I 5p, 25% Si 3s"], [10.8, 23.3, 2, "78% I 5p"], [10.9, 20.8, 2, "82% I 5p"], [11.9, 38.4, 1, "57% O 2p"], [12.2, 42.1, 2, "64% O 2p, 22% Si 3p"], [12.5, 41.8, 2, "56% O 2p, 22% I 5p"], [13.3, 44.3, 1, "58% O 2p, 25% I 5p"], [15.2, 27.4, 1, "31% Si 3s, 25% O 2p"], [15.9, 24.1, 1, "38% Si 3s, 23% I 5p"], [22.2, 10.6, 2, "84% I 5s"], [28.7, 72.3, 1, "76% O 2s"], [29.3, 73.4, 1, "76% O 2s"], [522.6, 793.9, 2, "100% O 1s", "DFT's"]], "BEB_cross_section_Å²": {"10 eV": 0.0236, "12 eV": 0.504, "15 eV": 2.06, "20 eV": 4.45, "30 eV": 7.42, "50 eV": 9.49, "70 eV": 9.72, "100 eV": 9.2, "200 eV": 7.04, "500 eV": 4.01, "1000 eV": 2.4}, "its_peak": {"eV": 65, "Å²": 9.73}, "BEB_rate_coefficient_for_Maxwellian_electrons_m³_per_s": {"kT = 2 eV": 3.1e-16, "kT = 3 eV": 2.5e-15, "kT = 5 eV": 1.6e-14, "kT = 10 eV": 7.6e-14}, "agreement": "Its first level, at 9.70 eV, is 2% above ωB97M-V's vertical ionisation energy without its spin–orbit shift. Its peak is 9% above that on Hartree–Fock's levels, and its rate at kT = 3 eV is 13% above theirs."}, "in_ωB97M-V": {"dipole_moment_D": 3.19, "mean_polarisability_Å³": 9.98}, "atoms_in_ωB97X-D3(BJ)_Å": "Si 0.000 0.000 0.000; O -0.422 0.816 1.208; I 2.309 -0.432 -0.661", "run_times": ["ωB97X-D3(BJ) relaxations of a neutral species, with its vibrations, and its single points in four functionals and with spin–orbit coupling, and its ions at that structure, its Hartree–Fock orbitals and its dipole in small fields, in PySCF (3 atoms): 191 s on 4 vCPUs (AMD EPYC).", "ωB97X-D3(BJ) single points of a neutral and its cation, with the neutral's Hartree–Fock orbitals and G0W0 levels, in PySCF (3 atoms): 47 s on 4 vCPUs (AMD EPYC)."]}